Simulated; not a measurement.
{"step": "H2* + Cl* → HCl* + H*", "face": "IrAl(110)", "about": "Part of a network of reactions for the thermal atomic layer deposition of IrAl on itself. The slab was cut from the crystal at rev-vdW-DF2's lattice (a = 3.006 Å), and is 6.5 Å thick, with its lowest 50% of atoms held and Al and Ir outermost. In rev-vdW-DF2 it had the lowest surface energy, by only 1 to 3%, of 8 endings of 5 low-index faces that aren't polar, each in its smallest cell, at chemical potentials midway between those of the film's equilibria with its two neighbouring solids. In rev-vdW-DF2's tests of this slab with Cl, CO and an adatom, a finer k-mesh than the energies' moved an energy of adsorption by up to 0.04 eV (2.2%), a wider cell (where the site was the same) by 0.02 eV (1.0%), and more held layers by 0.08 eV (4.1%), where the percentages are of those energies' mean size.", "method": "Plane-wave PAW DFT in our DFT code. rev-vdW-DF2 made the structures and vibrations, from starts that learned potentials proposed, and r²SCAN+rVV10, optB88-vdW and RPBE are single points on those structures. optB88-vdW is close kin to rev-vdW-DF2, so their agreement shows little, and RPBE has no dispersion, so it binds large fragments too weakly. A star marks what is adsorbed. Each fragment is alone in its cell on a clean face, where a film that grows is crowded and rough. Energies are electronic, with no zero-point energy unless they say so. The slab is Al32Ir32, with its lowest 32 atoms held, in a cell of 1.02 nm² by 22.5 Å, with a dipole correction. Its k-mesh is 2×2 shifted for structures and 3×3 for energies, which are extrapolated from a Gaussian smearing of 0.2 eV. Each energy had a search for lower electronic states. rev-vdW-DF2's also tested for a magnet, and the other methods have spin only where it found one. Wavenumbers are with the slab held still, so by the reduced mass the stretch of a bond to one of its atoms is too low, by up to about half where that atom is much the lighter. Reactants and products are each at their lowest found, and apart, from runs that aren't among those timed here. For a metal complex that any cycle doses, a whole silane, H2, O2, O3 and N2O, that is only among the forms in which it lands from the gas. Atoms count as bonded within 1.22 times the sum of their covalent radii plus 0.1 Å, and hollows of different stacking aren't told apart.", "search": "The learned potential PET-MAD began 36 scans and 80 guesses with the bonds half made, and refined the lowest. Another learned potential climbed from 32 copies of the lowest tops. DFT tried 3 of the lowest paths, and a lower one may exist. Moves between sites and conformers are taken to be faster than the step. One calculator jumped between all these structures, which is the likely cause of any warning on its trajectory's energy.", "known_errors": ["Against 15 barriers of small molecules on Ru, Rh, Ir and NiAl, derived from measurements (three are those of functionals that match molecular beams, one of them RPBE), the mean absolute error was 0.41 eV (46% of the mean size) in rev-vdW-DF2, 0.50 (55%) in r²SCAN+rVV10, 0.35 (39%) in optB88-vdW and 0.16 (18%) in RPBE. On average rev-vdW-DF2 put the 7 from the gas 0.56 eV (77%) too low, the 5 splittings on the surface 0.29 eV (31%) too low and the 3 recombinations 0.28 eV (22%) too high. In rev-vdW-DF2, 29 differences between them of over 0.2 eV (0.87 on average) were 58% off, and 86% had the right sign. So rev-vdW-DF2 missed our pass mark (0.2 eV and 25%, with differences under 50% off and 85% right in sign). RPBE met it. Trends between faces are barely tested. No measured case had a halogen, a precursor or a large ligand, or was on Mo or a silicide.", "A random 162 steps were searched again on PET-MAD alone, about three times as hard and from another seed. In rev-vdW-DF2 its top was over 0.1 eV lower (about 14% of a typical barrier) in 24, and that much higher in 11. Only 10 of the lower ones were converged saddles that lead to the products, and those were at most 0.5 eV lower.", "As a test of the program alone, VASP made r²SCAN+rVV10 single points on the same structures for 1099 steps of smaller fragments without spin. Its barriers differed from our DFT code's by a mean 0.004 eV (0.6% of their mean size), and by at most 0.03."], "outcome": "On the lowest proposed path DFT couldn't converge this step's saddle, so the barrier is only an estimate, which may be too high or too low. The top is no stationary point: DFT relaxed it with its reacting coordinates held where PET-MAD's path was highest, and with springs on any other bond within the adsorbate that was about to part. ", "reaction_energy_eV": {"rev-vdW-DF2": 0.18, "r²SCAN+rVV10": 0.14, "optB88-vdW": 0.23, "RPBE": 0.04, "range": "0.19 eV, 129% of their mean size (0.09 eV without RPBE)", "signs": "agree"}, "in_rev-vdW-DF2": {"apart": {"H2*": "no bond to the slab", "Cl*": "Cl to 2 Al and 1 Ir", "HCl*": "no bond to the slab", "H*": "H to 1 Ir"}, "at_the_top": {"bonds_to_the_slab_Å": {"H1–Al(s)": [1.7], "Cl3–Ir(s)": [2.51]}, "own_bonds_Å": {"H2–Cl3": 1.37}, "bader_charge_e": -0.59, "bader_charges_e": {"H1": -0.58, "H2": 0.31, "Cl3": -0.32}, "work_function_eV": {"clean": 5.22, "with_it": 5.06}, "d_band_centre_of_the_bonded_atoms_when_clean_eV": -1.69, "largest_move_of_a_slab_atom_Å": 0.11, "wavenumbers_cm-1": "527i 65 100 159 212 703 795 1290 1853", "structure_Å": "H1 0.00 0.00 1.75; H2 1.31 -0.16 2.31; Cl3 2.68 -0.24 2.34; Al(s) 0.14 -0.33 0.09; Ir(s) 2.83 -0.31 -0.17"}}, "run_times": ["a search for a fragment's poses with the learned potential PET-MAD (66 atoms): 129 s on 16 vCPUs (AMD EPYC).", "a search for a step's saddles with the learned potential PET-MAD (67 atoms): 1,664 s on 16 vCPUs (AMD EPYC).", "rev-vdW-DF2 search for a saddle and its ends in our DFT code, with the learned potential PET-MAD choosing the steps (67 atoms): 2,438 s on 16 vCPUs (AMD EPYC).", "rev-vdW-DF2 relaxation of a slab in our DFT code (64 atoms): 18 s on 16 vCPUs (AMD EPYC).", "rev-vdW-DF2 single point on a slab in our DFT code, with a search for lower electronic states, 3 runs (64 to 67 atoms): 18 to 173 s each on 16 vCPUs (AMD EPYC).", "r²SCAN+rVV10 single point on a slab in our DFT code, with a search for lower electronic states, 2 runs (64 to 67 atoms): 67 to 113 s each on 16 vCPUs (AMD EPYC).", "optB88-vdW single point on a slab in our DFT code, with a search for lower electronic states, 2 runs (64 to 67 atoms): 24 to 32 s each on 16 vCPUs (AMD EPYC).", "RPBE single point on a slab in our DFT code, with a search for lower electronic states, 2 runs (64 to 67 atoms): 18 to 33 s each on 16 vCPUs (AMD EPYC, Intel Xeon).", "searches for saddles and their ends with a learned potential, and not DFT (67 atoms): 13 s on one shared H100.", "rev-vdW-DF2 force constants of an adsorbate by finite differences in our DFT code (67 atoms): 513 s on 16 vCPUs (Intel Xeon)."]}